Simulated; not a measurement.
{"formula": "Li2SO4·H2O", "space_group": "P2_1", "property": "relaxed structure and ground state", "method": {"name": "vdW-DF-cx", "program": "VASP 6.6.1", "in_general": "The crystal is relaxed with density functional theory in VASP, a plane-wave PAW code, using vdW-DF-cx, a nonlocal van der Waals functional, with spin. DFT starts from a learned potential's guess (PET-MAD or PET-OMat) where that lies near the starting structure, and from the starting structure too where the guess goes far. A few collinear magnetic orders are tried wherever a moment survives, and the relaxation keeps the starting symmetry unless such an order lowers it. All this is at 0 K, for perfectly ordered crystals, without zero-point energy, spin–orbit coupling or a Hubbard U. VASP gives the energies, forces and stresses, and our own optimiser moves the atoms and the cell, with the stress corrected for the finite cutoff."}, "structure": {"cell": {"a": 5.519, "b": 4.847, "c": 8.216, "beta": 106.94}, "sites": [["Li", "2a", 0.0599, 0, 0.3946], ["Li", "2a", 0.1994, 0.5091, 0.0086], ["H", "2a", 0.4748, 0.8892, 0.3166], ["H", "2a", 0.4923, 0.6334, 0.5462], ["S", "2a", 0.2086, 0.011, 0.7917], ["O", "2a", 0.0601, 0.1197, 0.6216], ["O", "2a", 0.1046, 0.1303, 0.9253], ["O", "2a", 0.1808, 0.7041, 0.791], ["O", "2a", 0.4153, 0.9614, 0.4104], ["O", "2a", 0.4784, 0.091, 0.8255]], "relaxed_in": "vdW-DF-cx", "starting_structure": "a measured one from the Crystallography Open Database", "before_relaxation": {"space_group": "P2_1", "cell": {"a": 5.454, "b": 4.857, "c": 8.173, "beta": 107.37}, "sites": [["Li", "2a", 0.0609, 0, 0.3943], ["Li", "2a", 0.1967, 0.5103, 0.0062], ["H", "2a", 0.4673, 0.9042, 0.3082], ["H", "2a", 0.4955, 0.643, 0.5634], ["S", "2a", 0.2076, 0.0134, 0.7922], ["O", "2a", 0.0662, 0.1273, 0.6217], ["O", "2a", 0.1003, 0.1364, 0.9217], ["O", "2a", 0.169, 0.7148, 0.7896], ["O", "2a", 0.4127, 0.9854, 0.397], ["O", "2a", 0.478, 0.0844, 0.8297]]}}, "values": {"volume_Å3_per_atom": 10.51, "density_g_per_cm3": 2.02, "formation_energy_eV_per_atom": -1.677, "band_gap_eV": 5.89, "least_direct_gap_eV": 5.89, "magnetic_order": "none"}, "measured": ["Measured at an unlisted temperature: a = 5.454 Å, b = 4.857 Å, c = 8.173 Å and β = 107.37° (Smith et al., The Journal of Chemical Physics, 1968; COD 1008190). The relaxed volume is 1.8% larger. In the measured cell, the relaxed fractional coordinates put every atom within 0.14 Å of its measured place."], "notes_on_the_results": {"notes": ["Relaxed Li₂SO₄·H₂O: space group P2_1, 20 atoms in the primitive cell, 10.51 Å³ per atom, 2.02 g/cm³", "Neighbours: Li1 and Li2 have 4 O at 1.94 to 2.00 Å [LiO₄ tetrahedron, angles 101 to 123°]. H1 and H2 have 1 O at 0.99 Å, and face 1 O at 1.92 Å (O–H···O 151 to 156°). S has 4 O (1 at 1.48 and 3 at 1.50 Å). O1, O2 and O3 have 1 S at 1.50 Å and 2 Li at 1.95 to 2.00 Å. O4 has 2 H at 0.99 Å (109° apart) and 1 Li at 1.94 Å. O5 has 1 S at 1.48 Å and 1 Li at 1.94 Å. The shortest Li–Li distance is 3.16 Å.", "Formation energy: −1.677 eV per atom, from bcc Li (space group Im-3m), H₂ molecules, orthorhombic S₈ (space group Fddd) and O₂ molecules.", "Magnetism: no moments survive from a start with parallel spins.", "Band gap (vdW-DF-cx): 5.89 eV, direct, at Γ."]}, "run_times": {"this_calculation": ["VASP, vdW-DF-cx single point, 2 runs (20 atoms): 51 s (24 k-points, spin-polarised, light settings) and 76 s (90 k-points) on 32 vCPUs (AMD EPYC).", "The learned potential PET-OMat, finite-difference Hessian to precondition DFT's relaxation (20 atoms): 10 s on 4 vCPUs (AMD EPYC).", "VASP, vdW-DF-cx relaxation (20 atoms, 24 k-points, 6 steps): 3.2 min on 32 vCPUs (AMD EPYC).", "VASP, vdW-DF-cx single point with band energies (20 atoms, 48 k-points, bands at 137 k-points): 2.0 min on 32 vCPUs (AMD EPYC).", "Together these used 3.9 vCPU-hours."]}}